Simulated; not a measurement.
{"formula": "Mn2Ni9Ge", "space_group": "P4/mmm", "property": "Bader charges", "method": {"name": "r²SCAN, with Bader's analysis of the density", "program": "our DFT code", "known_error": "In our tests on over 100 crystals, our DFT code's and VASP's mean charges of an element differed by 0.01 e in the median, and by about 0.3 e at most, in perchlorates, where our DFT code's match a calculation with all the electrons."}, "notes": ["Sites are numbered by element in the order of the structure's list, and are given only where an element's atoms differ by 0.05 e or more.", "A Bader charge is not an oxidation state: in a salt it's usually smaller, and in an alloy it also counts how the atoms share the space.", "Our own script averages the atoms' charges, and gives any maximum of the density on a bond between two like atoms of a non-metal or metalloid to those atoms.", "Electrons between the atoms, as in an electride, count as an atom's unless the density has a maximum there.", "The remaining notes are on the crystal's structure and ground state.", "r²SCAN can give a metal moments that are too large, or that the real one lacks, and can choose the wrong order."], "values": {"mean_charges_e": {"Mn": 0.69, "Ni": -0.17, "Ge": 0.18}, "charges_of_unlike_sites_e": {"Ni1": -0.07, "Ni2": -0.23, "Ni3": -0.21, "Ni4": -0.15}, "mean_basin_volumes_Å3": {"Mn": 10.1, "Ni": 11.2, "Ge": 12.4}}, "structure": {"cell": {"a": 3.553, "c": 10.592}, "sites": [["Mn", "2g", 0, 0, 0.3336], ["Ni", "1c", 0.5, 0.5, 0], ["Ni", "2e", 0, 0.5, 0.5], ["Ni", "2h", 0.5, 0.5, 0.3313], ["Ni", "4i", 0, 0.5, 0.1649], ["Ge", "1a", 0, 0, 0]], "relaxed_in": "r²SCAN", "starting_structure": "a calculated one from the Alexandria database"}, "ground_state": {"method": "r²SCAN", "program": "our DFT code", "energy_above_hull_meV_per_atom": 6, "magnetic_order": "ferromagnetic"}, "run_times": {"this_property": ["Our DFT code, r²SCAN single point with Bader charges (12 atoms, 726 k-points, spin-polarised): 40 s on 16 vCPUs (AMD EPYC)."]}}